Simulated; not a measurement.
{"formula": "Ta3AlC", "space_group": "Cmcm", "property": "surface energy and work function", "of": {"face": "(0 0 1)", "terminations": ["TaAl, with Ta at 1.75 Å beneath it as cut", "Ta, with C at 0.37 Å beneath it as cut"]}, "method": {"name": "r²SCAN on a slab", "program": "dft", "known_error": "In our r²SCAN tests, work functions were 0.2 eV too low on average and up to 0.7 (37 faces of 16 crystals), and five elements' mean surface energies within 21% of measurement; compounds' are untested."}, "notes": ["The surface stress is rough: in our test on one face of a metal, it went from 0.8 to 1.9 N/m with the mesh and the thickness.", "The cut breaks 28.8 Ta–Ta (3.06 to 3.51 Å), 17.3 Ta–Al (2.72 to 2.78 Å) and 5.8 Ta–C (2.18 Å) bonds per nm², for the two new faces together.", "The slab's two sides differ, so its energy and stress are their means, and any pair of numbers is in the order of the terminations.", "The slab is bare and stoichiometric. A learned potential (PET-OMat) chose its cut and starting positions, from which r²SCAN relaxed it, with its middle held. A reconstruction may have been missed, and no other thickness was tried.", "The values leave out spin–orbit coupling."], "structure": {"cell": {"a": 3.166, "b": 10.97, "c": 8.508}, "sites": [["Ta", "4c", 0, 0.0437, 0.25], ["Ta", "8f", 0, 0.3668, 0.0439], ["Al", "4c", 0, 0.744, 0.25], ["C", "4a", 0, 0, 0]], "relaxed_in": "r²SCAN", "starting_structure": "a calculated one from the Alexandria database", "slab": {"atoms": 20, "thickness_A": 17.0, "surface_cell": {"a": 3.17, "b": 5.71, "gamma": 73.9}}}, "values": {"mean_surface_energy_J_per_m2": 2.56, "work_function_eV": [4.22, 4.18], "mean_tensile_surface_stress_averaged_over_directions_N_per_m": 4.1, "outer_atoms_move_out_from_slab_middle_A": [{"Ta": -0.19, "Al": 0.23}, {"Ta": -0.13}]}, "ground_state": {"method": "r²SCAN", "program": "dft", "energy_above_hull_meV_per_atom": 34, "magnetic_order": "none"}, "run_times": {"this_property": ["The learned potential PET-OMat, first guess at the structure, which DFT may not use (10 atoms): 15 s on 4 vCPUs (AMD EPYC).", "The learned potential PET-OMat, screening and relaxations of candidate slabs, 3 runs (at most 112 atoms): from 46 s (1 face) to 3.5 min (14 faces) on 16 vCPUs, summing to 5.8 min.", "r²SCAN relaxation in a fixed cell (50 atoms, 25 k-points, cell with vacuum, 7 steps): 36 s on 16 vCPUs (AMD EPYC).", "r²SCAN single point (50 atoms, 56 k-points, cell with vacuum): 4 s on one H100 GPU.", "r²SCAN single point, 2 runs (10 atoms): 28 s (1,568 k-points) and 62 s (1,512 k-points) on 4 vCPUs.", "r²SCAN single point (10 atoms, 1,440 k-points): 19 s on 16 vCPUs (AMD EPYC).", "r²SCAN relaxation in a fixed cell, 2 runs (cell with vacuum): 29 s (30 atoms, 60 k-points, 5 steps) and 43 s (20 atoms, 84 k-points, 6 steps) on 16 vCPUs (AMD EPYC).", "r²SCAN single point, 2 runs (cell with vacuum): 36 s (20 atoms, 180 k-points) and 36 s (30 atoms, 126 k-points) on 16 vCPUs (AMD EPYC).", "Together these used 2.6 vCPU-hours and 4 s of an H100.", "These runs were for 3 cuts of its faces together."]}}